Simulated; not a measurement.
{"formula": "PbF2", "space_group": "Fm-3m", "property": "orbital make-up of the electronic states", "method": {"name": "r²SCAN, with Löwdin's projections of the states", "program": "our DFT code", "known_error": "In our tests on 61 crystals, our DFT code and VASP agreed within 0.05 eV on a centre and 1 point on a share nine times in ten, but another choice of orbitals often changes a share by 10 to 60% of itself, and typically moves a centre by 0.1 eV, or by 0.3 for an early metal's d and 0.7 for a metal's p."}, "notes": ["Our DFT code projects the states on free atoms' orbitals, made orthogonal by Löwdin's method, and our own script averages over energy, so counts and shares are approximate.", "A shell's centre is the mean energy of the middle 80% of its filled states, over all its element's atoms, and its marks are the means around their 10% and 90% points. Its count includes its share of the bonds, so a formally empty shell has one too.", "What a shell has below the lowest energy that is counted, as in the 2s bands of N, O and F, is left out, so its count can be short.", "Energies are from the valence-band top, and states are counted down to −12 eV, or −17 for Pb 6s. A shell may have gaps between its marks, so its centre is a mean and needn't be a level. Weight in a distant band can pull a mark far out, and the centre too.", "The shares of the highest filled and the lowest empty state are means over any states that are degenerate with them. Those within 0.3 eV can differ, since a flatter band nearby can outweigh that state.", "The rest of the states lies in shells that aren't named, such as most elements' outer s, or in no orbital, as between the atoms.", "These states are calculated without spin–orbit coupling, which would split Pb 6p.", "The remaining notes are on the crystal's structure and ground state.", "Without spin–orbit coupling, the gap in r²SCAN of a halide of Tl or Pb is typically about 10% too narrow.", "With spin–orbit coupling a gap in r²SCAN is usually too narrow, so it needn't be nearer the real one than the gap without."], "structure": {"cell": {"a": 5.921}, "sites": [["Pb", "4a", 0, 0, 0], ["F", "8c", 0.25, 0.25, 0.25]], "relaxed_in": "r²SCAN", "starting_structure": "a measured one from the Crystallography Open Database"}, "values": {"filled_shells": {"Pb 6s": {"electrons_per_atom": 1.9, "centre_eV": -4.29, "lower_mark_eV": -6.4, "upper_mark_eV": -0.1}, "Pb 6p": {"electrons_per_atom": 0.7, "centre_eV": -3.21, "lower_mark_eV": -3.7, "upper_mark_eV": -2.4}, "F 2p": {"electrons_per_atom": 5.6, "centre_eV": -2.51, "lower_mark_eV": -4.2, "upper_mark_eV": -1.0}}, "shares_within_0.3_eV_of_the_valence_band_top_percent": {"F 2p": 63, "Pb 6s": 36, "the rest": 1}, "shares_within_0.3_eV_of_the_conduction_band_bottom_percent": {"Pb 6p": 84, "Pb 6s": 2, "F 2p": 2, "the rest": 12}, "shares_of_the_highest_filled_state_percent": {"F 2p": 60, "Pb 6s": 39, "the rest": 1}, "shares_of_the_lowest_empty_state_percent": {"Pb 6p": 87, "the rest": 13}}, "ground_state": {"method": "r²SCAN", "program": "our DFT code", "energy_above_hull_meV_per_atom": 0, "magnetic_order": "none"}, "run_times": {"this_property": ["Our DFT code, r²SCAN single point with density of states (3 atoms, 8×8×8 k-mesh, 16×16×16 k-mesh for the density of states): 4 s on 4 vCPUs (AMD EPYC)."]}}